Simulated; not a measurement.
{"formula": "Rb3Au3Bi2", "space_group": "R-3m", "property": "Mössbauer parameters", "of": {"nucleus": "197Au"}, "method": {"name": "r²SCAN+rVV10", "program": "dft", "known_error": "Those of linear gold(I) were 11 to 38% too small, and those of square-planar gold(III) up to 1.9 mm/s off, most of all where the measured one is near zero."}, "notes": ["Spin–orbit coupling is left out, which can move the gradients at and beside Au and Bi. In our tests it moved some heavy elements' by next to nothing, and Bi's in Bi₂Se₃ by over half.", "The line was fitted to shifts from −1.47 to +2.45 mm/s, so one outside that range may be further off.", "The remaining notes are on the crystal's structure and ground state.", "Without spin–orbit coupling, the gap in r²SCAN+rVV10 of a compound of Pb, Bi or Po can be far wider than the real one, as it is in PbTe and Bi₂Te₃.", "With spin–orbit coupling a gap in r²SCAN+rVV10 is usually too narrow, so it needn't be nearer the real one than the gap without."], "structure": {"cell": {"a": 6.427, "c": 22.165}, "sites": [["Rb", "3a", 0, 0, 0], ["Rb", "6c", 0, 0, 0.4219], ["Au", "9d", 0.5, 0, 0.5], ["Bi", "6c", 0, 0, 0.2586]], "relaxed_in": "r²SCAN+rVV10", "starting_structure": "a calculated one, made by putting other elements into a structure from the Materials Project or the Crystallography Open Database and relaxing it with the learned potential PET-OMat"}, "values": {"sites": {"Au": {"isomer_shift_mm_per_s": null, "quadrupole_splitting_mm_per_s": -4.0, "Vzz_1e21_V_per_m2": -37.2, "asymmetry": 0.26, "Vzz_axis": "towards a neighbouring Bi"}}}, "ground_state": {"method": "r²SCAN+rVV10", "program": "dft", "energy_above_hull_meV_per_atom": 0, "magnetic_order": "none"}, "notes_on_the_results": {"notes": ["The parameters are for atoms at rest. Velocities are for the γ ray of 77.3 keV. The splitting has the sign of eQVzz, for the ground level's tabulated quadrupole moment Q of +547 mb (Stone, IAEA, INDC(NDS)-0833, 2021).", "At Au the isomer shift comes out as +2.66 mm/s.", "By Löwdin's projections in the DFT code, Au's d orbitals hold 9.81 electrons, and dxy + dx²−y² − (dxz + dyz)/2 − dz² is +0.12, with z along the axis of Vzz. These counts move charge from anions to cations, so they compare only between sites with like neighbours, and to about 0.03 electron. A positive imbalance makes Vzz more positive, but uneven p orbitals, which aren't counted, often outweigh it.", "The isomer shift is against a source in Pt, from the density at the nucleus by a straight line that is fitted to the measured shifts of 12 sites. It misses those by nearly a fifth of their range, so the shift isn't given as a value."]}, "run_times": {"this_property": ["r²SCAN+rVV10 single point with electric field gradients (8 atoms, 196 k-points): 19 s on 4 vCPUs (Intel Xeon).", "r²SCAN+rVV10 single point (8 atoms, 196 k-points): 39 s on 4 vCPUs (Intel Xeon).", "Together these used 3.9 vCPU-minutes."]}}